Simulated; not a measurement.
{"property": "core-level binding energies and their shifts (XPS)", "surface": "TiN(111), with a full layer of NH in the places of the next N", "species": "O (oxygen atom), adsorbed whole. It is bonded to 1 Ti of the surface. Within the slab 3 Ti–N bonds opened.", "structure_from": "r²SCAN+rVV10 in our DFT code relaxed it, after a search with a learned potential. It's the lowest structure found in which the adsorbate stays whole, and its reactions, which may lead lower, weren't searched for. In that functional it lies at -5.10 eV from the clean slab and the free adsorbate.", "series": ["Core levels after adsorption of single atoms on TiN(111), with a full layer of NH in the places of the next N, changing the element", "Core levels after adsorption of OHx on TiN(111), with a full layer of NH in the places of the next N, changing the number of H", "Core levels after adsorption of O on NHx-ended nitrides, changing the nitride", "Core levels after adsorption of O on TiN(111), changing how the surface is ended"], "slab": "The slab was cut from the bulk crystal, with 7 atomic layers, of which 4 are Ti. The lowest 3 are held at the bulk's places. A held layer of O covers its back. Here its cell has 48 Ti, 48 N, 12 H and 13 O in all, on 0.93 nm², which makes 1.08 of the added species per nm². The full, ordered layer is an idealised ending.", "definition": "A binding energy is the energy that takes one electron out of that atom's core shell, with the other electrons relaxed and the nuclei held, as in the main line of an X-ray photoelectron spectrum (XPS). It counts from the Fermi level. For a shift from a gas, the clean face's work function is added. A shift is this line less the other, so that a positive one is a higher binding energy. Its initial-state part is the change in the depth of the shell's Kohn–Sham level without a hole, and its final-state part is the rest, which is negative where the hole is better screened. Satellites, multiplets and vibrations are left out.", "method": "Plane-wave PAW DFT in VASP 6.6.1, in r²SCAN, RPBE and PBEsol, all on that one structure, with a cutoff of 450 eV, real-space projectors, Gaussian smearing of 0.15 eV, a shifted 3×3 mesh, and the Coulomb kernel cut off across the vacuum. The PAW files are Ti_sv, N_GW, H and O. Each energy is the difference of two self-consistent total energies, with and without the hole (ΔSCF). The hole is spherical and has no spin, and the rest of the core is frozen. The runs have no spin. The electron goes to the Fermi level. Our own classical correction, for a charge and its mirror image with the calculated dipole, takes out the repulsion of the hole's periodic images. Charges are Bader's, from critic2, and count the hole's own. They're only a rough guide to a shift, since a hole makes its atom's basin swell, and the border between two atoms of one element moves easily. So a species' gain of Bader electrons overstates what the hole draws from the slab, most of all where its atom is bonded to the surface. A bond here is a distance within about 0.4 Å of the sum of two covalent radii.", "scale": "The calculation gives only differences, so each functional is made to match one measured line of each element, which no shift depends on: O 1s at 539.9 eV in H2O gas (as given by Ozaki et al., 2016); Ti 2p3/2 at 453.8 eV from the Fermi level in titanium (as given by the X-Ray Data Booklet); N 1s at 405.52 eV in NH3 gas (as given by Jana and Herbert, 2023).", "known_errors": "Our lab check was on faces of metals, clean and with atoms or small molecules. r²SCAN missed 19 measured shifts of the substrate's own top atoms by 0.07 eV on average, or 20% of their mean size (RPBE by 0.06 eV and PBEsol by 0.06 eV), and by 0.1 at most, and had the right sign in 15 of the 15 of 0.2 eV or more. It missed 34 binding energies by 0.20 eV on average, or 0.05% (RPBE by 0.26 eV and PBEsol by 0.27 eV), and by 0.7 at most. In a change of those from one species or surface to another it missed by 0.29 eV, or 23% of the changes' mean size. That met our own marks. It had no case like this one, with such a species on this sort of substrate, so these values' errors may be larger. The scale of Ti is set in a metallic crystal, and carries over to other materials less well. On such scales r²SCAN's binding energies of gases were off from measurements by -0.1 to +0.1 eV for Sn, -1.2 to -0.3 eV for Ti, -1.1 to -0.3 eV for Cr, +0.3 to +0.4 eV for Fe and +0.2 to +0.9 eV for Co (at most 0.3%), and no other element was tested. A distance between such a line and another element's has that error too, and shifts between like compounds should be surer. On the molecules by which we chose the PAW files, r²SCAN's shifts differed on average from those of all-electron PySCF, whose whole core relaxes, by 0.03 eV for O (2%; 8 molecules; 0.05 eV in the final-state part alone), 0.09 eV for Ti (3%; 3 molecules; 0.10 eV in the final-state part alone) and 0.04 eV for N (1%; 8 molecules; 0.02 eV in the final-state part alone). In tests on Al, Cu or Ru, a line moved by 0.02 eV on average and 0.07 at most with the holes twice as far apart, at the same coverage (6 holes, in PBEsol); by 0.01 eV on average and 0.02 at most with a finer k-mesh (6 holes, in PBEsol); by 0.04 eV on average and 0.14 at most with a cutoff of 600 eV and exact projectors (6 holes, in r²SCAN). At the top of a tall species the holes' distance moved one by 0.11 eV. No thicker slab of a metal was tested. No shift of a surface species from a free molecule was checked against measurements, and such a one also has the error of the face's vacuum level. The lines are for this coverage, and include the field of the species in the other cells. In three PBEsol tests outside metals, a quarter of the coverage moved a line by 0.14 to 0.37 eV, or 14 to 27% of the species' change to the vacuum level. A line also depends on its structure: bonds 0.02 Å shorter moved one molecule's Hf 4f by 0.22 eV.", "substrate": {"about": "Its own lines are of a hole in a supercell of 128 atoms of the bulk crystal, at the slab's calculated lattice. The scales' crystals have lattices of their own, so even a pure metal's line can differ a little from the one that sets its scale.", "binding_energy_eV": {"Ti 2p3/2": {"r²SCAN": 454.73, "RPBE": 454.75, "PBEsol": 454.76}, "N 1s": {"r²SCAN": 397.22, "RPBE": 397.22, "PBEsol": 397.43}}, "clean_face's_work_function_eV": {"r²SCAN": 2.43, "RPBE": 2.39, "PBEsol": 2.54}, "work_function_with_the_species_in_r²SCAN_eV": 3.9}, "lines": [{"line": "O 1s", "atom": "O1", "which_is": "O, bonded to Ti of the surface", "atoms_like_it_with_itself": 1, "bond_lengths_ang": {"surface Ti": [1.64]}, "height_over_the_clean_face's_outermost_heavy_atom_ang": 2.4, "binding_energy_eV": {"r²SCAN": 529.06, "RPBE": 529.05, "PBEsol": 529.17}, "shifts": [{"from": "free H2O's O bonded to 2 H", "eV": {"r²SCAN": -8.4, "RPBE": -8.47, "PBEsol": -8.19}, "initial-state_part_in_r²SCAN_eV": -3.34, "final-state_part_in_r²SCAN_eV": -5.06}], "in_r²SCAN": {"bader_charge_without_and_with_the_hole_e": [-1.0, -0.64], "species'_gain_of_bader_electrons_with_the_hole": 0.64, "correction_for_the_hole's_images_already_included_eV": -0.07}}, {"line": "Ti 2p3/2", "atom": "Ti2", "which_is": "surface Ti bonded to 3 N, and to O of the species", "atoms_like_it_with_itself": 1, "bond_lengths_ang": {"N": [1.99, 1.99, 1.99], "species O": [1.64]}, "height_over_the_clean_face's_outermost_heavy_atom_ang": 0.7, "binding_energy_eV": {"r²SCAN": 455.2, "RPBE": 455.06, "PBEsol": 454.97}, "shifts": [{"from": "the substrate's own line", "eV": {"r²SCAN": 0.47, "RPBE": 0.3, "PBEsol": 0.21}, "initial-state_part_in_r²SCAN_eV": -1.22, "final-state_part_in_r²SCAN_eV": 1.69}], "in_r²SCAN": {"bader_charge_without_and_with_the_hole_e": [2.04, 1.79], "correction_for_the_hole's_images_already_included_eV": -0.01}}], "agreement_of_the_functionals": {"shifts_whose_sign_they_agree_on": 2, "shifts_whose_sign_they_disagree_on": 0, "their_mean_span": "0.27 eV, or 6% of the shifts' mean size"}, "clean_face's_top_atoms'_binding_energies_in_r²SCAN_eV": ["Ti bonded to 6 N, 1.1 Å deep: 454.92", "Ti bonded to 6 N, 3.5 Å deep: 454.71"], "structure": {"about": "In Å, with z along the outward normal. The atoms with lines are numbered, and the rest of the species and the slab's nearest atoms follow.", "cell_ang": [[10.347, 0.0, 0.0], [-5.174, 8.961, 0.0], [0.0, 0.0, 22.0]], "atoms": ["O1 0.00 0.00 0.00", "Ti2 0.00 0.00 -1.64", "N 1.90 0.00 -2.23", "N -0.95 -1.64 -2.23", "N -0.95 1.65 -2.23", "H 2.46 0.00 -1.38", "H -1.23 -2.14 -1.39", "H -1.23 2.14 -1.38", "H 1.71 2.96 -1.39", "H -3.43 -0.01 -1.39", "H 1.71 -2.97 -1.39", "Ti 0.01 2.94 -3.48", "Ti 2.54 -1.48 -3.48", "Ti 2.54 1.48 -3.48", "Ti -2.55 -1.46 -3.48", "Ti -2.55 1.46 -3.48", "Ti 0.01 -2.94 -3.48", "N 0.88 1.52 -4.71", "N -1.76 0.00 -4.71", "N 0.88 -1.53 -4.71", "N 1.73 2.99 -2.40", "N -3.46 0.00 -2.40", "N 1.73 -2.99 -2.40"]}, "run_times": ["the ground state of a slab in VASP, in PBEsol and then RPBE and then r²SCAN (121 atoms): 2,067 s on 16 vCPUs (Intel Xeon).", "a core hole of a slab in VASP, in PBEsol and then RPBE and then r²SCAN, 2 runs (121 atoms): 2,096 to 2,737 s each on 16 vCPUs (AMD EPYC, Intel Xeon)."]}